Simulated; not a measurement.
{"formula": "LaIr3Pd2", "space_group": "P6/mmm", "property": "Mössbauer parameters", "of": {"nucleus": "193Ir"}, "method": {"name": "r²SCAN", "program": "dft", "known_error": "These runs use's own PAW data, which differ from the ground state's."}, "notes": ["Spin–orbit coupling is left out, which can move the gradients at and beside Ir. In our tests it moved some heavy elements' by next to nothing, and Bi's in Bi₂Se₃ by over half."], "structure": {"cell": {"a": 5.308, "c": 4.388}, "sites": [["La", "1a", 0, 0, 0], ["Ir", "3g", 0.5, 0, 0.5], ["Pd", "2c", "1/3", "2/3", 0]], "relaxed_in": "r²SCAN", "starting_structure": "a calculated one from the Alexandria database"}, "values": {"sites": {"Ir": {"isomer_shift_mm_per_s": 1.02, "quadrupole_splitting_mm_per_s": -1.86, "Vzz_1e21_V_per_m2": -12.0, "asymmetry": 0.08, "Vzz_axis": "at right angles to c"}}}, "ground_state": {"method": "r²SCAN", "program": "dft", "energy_above_hull_meV_per_atom": 56, "magnetic_order": "none"}, "notes_on_the_results": {"notes": ["The parameters are for atoms at rest. Velocities are for the γ ray of 73 keV. The splitting has the sign of eQVzz, for the ground level's tabulated quadrupole moment Q of +751 mb (Stone, IAEA, INDC(NDS)-0833, 2021).", "By Löwdin's projections in the DFT code, Ir's d orbitals hold 7.94 electrons, and dxy + dx²−y² − (dxz + dyz)/2 − dz² is +0.29, with z along the axis of Vzz. These counts move charge from anions to cations, so they compare only between sites with like neighbours, and to about 0.03 electron. A positive imbalance makes Vzz more positive, but uneven p orbitals, which aren't counted, often outweigh it.", "The isomer shift is against Ir metal, from the density at the nucleus by a straight line that is fitted to the measured shifts of 7 sites. So few sites make the known error itself unsure, and five of them are complex ions, which we calculated in salts of our own choice."]}, "run_times": {"this_property": ["r²SCAN single point with electric field gradients (6 atoms, 4,864 k-points): 2.1 min on 4 vCPUs (Intel Xeon).", "r²SCAN single point with electric field gradients on a coarser k-mesh as a check (6 atoms, 2,160 k-points): 42 s on 4 vCPUs (Intel Xeon).", "r²SCAN single point (6 atoms, 1,100 k-points): 20 s on 4 vCPUs (Intel Xeon).", "Together these used 12 vCPU-minutes."]}}